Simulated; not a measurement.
{"material": "P6₃/mmc Ti₃Al(10-10) on Cmcm ZrTe₅(010)", "family": "joints between two conductors", "design": {"substrate": "ZrTe5", "film": "Ti3Al", "fit": 1}, "method": "One abrupt interface between two stoichiometric slabs in vacuum, at 0 K, with the film strained to the substrate. Indices are on the axes of each space group's standard setting. Each crystal was relaxed beforehand in r²SCAN+rVV10 in VASP. The learned potential PET-MAD ranked its faces and endings, and with D3 chose the arrangement, and but for magnetic metals and some other magnets set the film's thinning and inner displacements and each slab's far face, which DFT holds as they are. r²SCAN+rVV10 in our DFT code (PAW, 480 eV, dipole correction) relaxed up to 6 Å on each side of the interface, and the same atoms of each slab alone, for up to three pairs of endings. The values are those of the pair with the highest work of separation less the cost of its two cuts, which is the potential's less what the bare slabs gain in DFT.", "check_against_measurements": {"summary": "The works were compared with published values for 30 pairs. The 6 pairs of solid elements, whose values rest on estimated surface energies, were 0.27 J/m² off (root mean square), but the 24 of a metal on a carbide, nitride or boride, mostly measured as liquid drops and then raised by 28% (the median by which the solid metals' calculated surface energies exceed their liquids' measured surface tensions), were 1.3 J/m² too high on average, and their differences hardly beat predicting none (1.15 against 1.26 J/m²). The work functions of 41 faces, nearly all of elements, were 0.31 eV off, and 0.11 eV too low on average. Works between other compounds, and the distance, are unchecked. About a fifth of the library was added after this comparison: most of its magnets, ordered alloys and semimetals, every crystal of over 24 atoms, and those with Pr, Nd or a noble gas.", "properties": {"work of separation": {"bar": "missed, with an error in a change of 1.18 J/m², against a bar of 0.45 and 1.44 for predicting no change", "least_change_taken_as_resolved": "1.45 J/m²"}, "contact potential": {"bar": "missed, with an error in a change of 0.41 eV, against a bar of 0.30 and 0.82 for predicting no change", "least_change_taken_as_resolved": "0.45 eV"}}}, "warnings": ["Nothing tests how far the two crystals would react in time, or whether this interface could be grown. Other faces, endings or oxygen contents can give very different values."], "caution": "Some of these results are doubtful; see the notes after them.", "substrate": {"formula": "ZrTe5", "space_group": "Cmcm", "lattice_lengths_A": [4.016, 14.85, 13.684], "face": "(010)", "cells_in_the_ending": 1, "outer_planes_before_relaxing": "Te₂, ZrTe at 1.6 Å, Te₂ at 2.1 Å", "on_the_relaxed_bare_face": "each element's outermost atom lies at a depth of 0.0 Å for Te and 1.7 Å for Zr", "bare_work_function_eV": 4.52}, "film": {"formula": "Ti3Al", "space_group": "P6_3/mmc", "lattice_lengths_A": [5.74, 5.74, 4.624], "face": "(10-10)", "cells_in_the_ending": 1, "outer_planes_before_relaxing": "Ti₂, TiAl at 0.8 Å, TiAl at 2.5 Å", "on_the_relaxed_bare_face": "each element's outermost atom lies at a depth of 0.0 Å for Ti and 0.6 Å for Al", "note": "The lattice lengths are the unstrained crystal's, and the bare levels the strained film's.", "bare_work_function_eV": 3.71}, "fit": "6 cells of Ti₃Al(10-10) on 3 of ZrTe₅(010), with [1-210] along [100], in 164.9 Å² and 216 atoms; the film is strained by +4.9% and −1.4% in the plane and −1.9% along its normal", "values": {"work_of_separation_J_per_m2": 1.95, "shortest_distance_across_A": 2.59, "contact_potential_eV": -0.82}, "standard_errors": {"contact_potential_eV": 0.13}, "definitions": {"work_of_separation_J_per_m2": "The energy to part the interface into two relaxed slabs, with the film still strained.", "shortest_distance_across_A": "The shortest distance between an atom of the substrate and one of the film.", "contact_potential_eV": "The film's work function less the substrate's, on the bare faces that join.", "standard_errors": "Rough allowances for tied endings, a field in a slab, charge in r²SCAN's bands or a semimetal's gap on the k-mesh. They aren't statistical, and leave out the method's own error."}, "search": ["the learned potential PET-MAD, with D3's dispersion, relaxed 32 placings of 2 pairs of endings, and has a work of separation of 2.16 J/m² for this one", "ZrTe₅ ends, before relaxing and in one cell of its face, in Te₂, ZrTe at 1.6 Å, Te₂ at 2.1 Å", "Ti₃Al ends, before relaxing and in one cell of its face, in Ti₂, TiAl at 0.8 Å, TiAl at 2.5 Å"], "other_endings": ["in the same DFT with Ti₃Al ending in TiAl, Ti₂ at 0.8 Å, Ti₂ at 2.5 Å, which ranks 0.20 J/m² behind: contact potential −0.21 eV and work of separation 1.68 J/m², with a bare work function of 4.31 eV for Ti₃Al and Ti–Te nearest across (its joined cell's furthest atom, of Te, moved 1.44 Å; less sure, for a rearranged joined cell)"], "bonding": "shortest distance across 2.59 Å (Al–Te, the film's atom first); contacts within 1.17 times their covalent radii and 0.7 Å of both atoms' shortest: Al–Te 2.4 per nm² at 2.59–3.01 Å, Ti–Te 24.3 per nm² at 2.61–3.24 Å, Ti–Zr 0.6 per nm² at 3.28 Å", "structure": {"cell_A": [[12.048, 0.0, 0.0], [0.0, 13.684, 0.0], [0.0, 0.0, 40.32]], "symbols": "Te Te Te Zr Te Te Te Te Zr Te Te Te Te Te Te Zr Te Te Te Te Zr Te Te Te Te Te Te Zr Te Te Te Te Zr Te Te Te Te Te Te Zr Te Te Te Te Zr Te Te Te Te Te Te Zr Te Te Te Te Zr Te Te Te Te Te Te Zr Te Te Te Te Zr Te Te Te Ti Ti Al Ti Ti Al Ti Ti Ti Ti Al Ti Ti Al Ti Ti Ti Ti Al Ti Ti Al Ti Ti Ti Ti Al Ti Ti Al Ti Ti Ti Ti Al Ti Ti Al Ti Ti Ti Ti Al Ti Ti Al Ti Ti Ti Ti Al Ti Ti Al Ti Ti Ti Ti Al Ti Ti Al Ti Ti Ti Ti Al Ti Ti Al Ti Ti Ti Ti Al Ti Ti Al Ti Ti Ti Ti Al Ti Ti Al Ti Ti Ti Ti Al Ti Ti Al Ti Ti Ti Ti Al Ti Ti Al Ti Ti Ti Ti Al Ti Ti Al Ti Ti Ti Ti Al Ti Ti Al Ti Ti Ti Ti Al Ti Ti Al Ti Ti Ti Ti Al Ti Ti Al Ti Ti Ti Ti Al Ti Ti Al Ti Ti", "substrate_atoms": 72, "positions_from_the_learned_potential_A": [[2.0, 2.04, 6.87], [2.0, 4.79, 6.86], [4.01, 10.27, 8.26], [12.04, 3.42, 8.55], [2.0, 7.71, 8.95], [2.0, 12.81, 8.95], [4.01, 5.96, 10.13], [4.01, 0.89, 10.13], [2.01, 10.26, 10.49], [2.0, 3.43, 10.78], [4.02, 11.64, 12.18], [4.02, 8.88, 12.18], [0.0, 2.04, 14.24], [0.0, 4.8, 14.24], [2.22, 10.18, 15.43], [2.04, 3.43, 15.94], [11.7, 7.9, 15.43], [11.95, 12.92, 15.99], [1.93, 6.0, 17.25], [2.07, 0.83, 17.35], [4.21, 10.22, 17.67], [0.6, 3.38, 18.92], [1.69, 11.53, 18.96], [3.3, 8.06, 19.38], [6.02, 2.04, 6.87], [6.02, 4.79, 6.86], [8.03, 10.27, 8.26], [4.01, 3.42, 8.55], [6.02, 7.71, 8.95], [6.02, 12.81, 8.95], [8.03, 5.96, 10.13], [8.03, 0.89, 10.13], [6.03, 10.26, 10.49], [6.02, 3.43, 10.78], [8.03, 11.64, 12.18], [8.03, 8.88, 12.18], [4.02, 2.04, 14.24], [4.02, 4.8, 14.24], [5.96, 10.09, 15.32], [5.98, 3.44, 15.91], [4.14, 7.77, 16.01], [3.96, 12.69, 16.1], [6.06, 6.0, 17.26], [5.91, 0.88, 17.28], [8.14, 10.38, 17.11], [4.03, 3.43, 18.52], [6.34, 11.84, 19.03], [7.06, 8.51, 19.01], [10.03, 2.04, 6.87], [10.03, 4.79, 6.86], [12.05, 10.27, 8.26], [8.03, 3.42, 8.55], [10.03, 7.71, 8.95], [10.03, 12.81, 8.95], [12.04, 5.96, 10.13], [12.04, 0.89, 10.13], [10.04, 10.26, 10.49], [10.03, 3.43, 10.78], [0.0, 11.64, 12.18], [0.0, 8.88, 12.18], [8.03, 2.04, 14.24], [8.03, 4.8, 14.24], [10.02, 10.99, 14.99], [10.03, 3.39, 15.84], [8.97, 7.78, 16.08], [8.02, 12.99, 15.96], [9.91, 5.35, 18.08], [10.03, 1.38, 18.16], [11.89, 10.23, 17.07], [7.39, 3.36, 18.98], [10.06, 11.61, 18.83], [11.62, 8.12, 19.18], [5.55, 7.97, 33.46], [8.65, 7.97, 33.46], [7.1, 5.69, 32.86], [4.09, 5.69, 32.81], [7.1, 7.97, 31.16], [10.11, 7.97, 31.15], [5.54, 5.69, 30.44], [8.66, 5.7, 30.44], [8.66, 7.98, 28.7], [5.52, 7.97, 28.7], [4.09, 5.69, 27.94], [7.1, 5.69, 28.0], [10.11, 7.97, 26.26], [7.1, 7.97, 26.32], [8.54, 5.69, 25.56], [5.66, 5.7, 25.56], [5.71, 7.97, 23.92], [8.57, 7.95, 23.87], [7.06, 5.66, 23.07], [4.08, 5.56, 23.01], [7.17, 7.87, 21.56], [10.07, 8.01, 21.43], [5.56, 5.64, 20.13], [8.59, 5.54, 20.53], [11.57, 7.97, 33.46], [2.62, 7.97, 33.46], [1.07, 5.69, 32.86], [10.11, 5.69, 32.81], [1.07, 7.97, 31.16], [4.08, 7.97, 31.15], [11.56, 5.69, 30.44], [2.64, 5.7, 30.44], [2.64, 7.98, 28.7], [11.55, 7.97, 28.7], [10.11, 5.69, 27.94], [1.07, 5.69, 28.0], [4.08, 7.97, 26.26], [1.07, 7.97, 26.32], [2.51, 5.69, 25.56], [11.68, 5.7, 25.56], [11.68, 7.95, 23.79], [2.49, 7.97, 23.87], [1.1, 5.68, 22.99], [10.1, 5.71, 22.98], [1.2, 7.87, 21.35], [4.19, 7.82, 21.78], [11.56, 5.6, 20.42], [2.56, 5.43, 20.11], [5.55, 12.53, 33.46], [8.65, 12.53, 33.46], [7.1, 10.25, 32.86], [4.09, 10.25, 32.81], [7.1, 12.54, 31.16], [10.11, 12.53, 31.15], [5.54, 10.25, 30.44], [8.66, 10.26, 30.44], [8.66, 12.54, 28.7], [5.52, 12.53, 28.7], [4.09, 10.25, 27.94], [7.1, 10.25, 28.0], [10.11, 12.53, 26.26], [7.1, 12.53, 26.32], [8.54, 10.25, 25.56], [5.66, 10.26, 25.56], [5.65, 12.57, 23.87], [8.52, 12.57, 23.83], [7.1, 10.26, 23.08], [4.14, 10.27, 23.23], [7.02, 12.6, 21.51], [10.08, 12.6, 21.48], [5.47, 9.99, 20.83], [8.46, 10.32, 20.63], [11.57, 12.53, 33.46], [2.62, 12.53, 33.46], [1.07, 10.25, 32.86], [10.11, 10.25, 32.81], [1.07, 12.54, 31.16], [4.08, 12.53, 31.15], [11.56, 10.25, 30.44], [2.64, 10.26, 30.44], [2.64, 12.54, 28.7], [11.55, 12.53, 28.7], [10.11, 10.25, 27.94], [1.07, 10.25, 28.0], [4.08, 12.53, 26.26], [1.07, 12.53, 26.32], [2.51, 10.25, 25.56], [11.68, 10.26, 25.56], [11.69, 12.55, 23.8], [2.53, 12.54, 23.84], [1.03, 10.25, 23.09], [10.06, 10.27, 23.05], [1.2, 12.65, 21.45], [4.11, 12.55, 21.41], [11.72, 10.38, 20.67], [2.72, 10.19, 21.0], [5.55, 3.41, 33.46], [8.65, 3.41, 33.46], [7.1, 1.13, 32.86], [4.09, 1.13, 32.81], [7.1, 3.41, 31.16], [10.11, 3.41, 31.15], [5.54, 1.13, 30.44], [8.66, 1.13, 30.44], [8.66, 3.42, 28.7], [5.52, 3.41, 28.7], [4.09, 1.13, 27.94], [7.1, 1.13, 28.0], [10.11, 3.41, 26.26], [7.1, 3.41, 26.32], [8.54, 1.13, 25.56], [5.66, 1.13, 25.56], [5.63, 3.38, 23.94], [8.53, 3.41, 23.82], [7.06, 1.16, 23.02], [4.08, 1.14, 22.85], [6.87, 3.45, 21.57], [10.11, 3.43, 21.49], [5.61, 1.21, 20.2], [8.6, 1.29, 20.61], [11.57, 3.41, 33.46], [2.62, 3.41, 33.46], [1.07, 1.13, 32.86], [10.11, 1.13, 32.81], [1.07, 3.41, 31.16], [4.08, 3.41, 31.15], [11.56, 1.13, 30.44], [2.64, 1.13, 30.44], [2.64, 3.42, 28.7], [11.55, 3.41, 28.7], [10.11, 1.13, 27.94], [1.07, 1.13, 28.0], [4.08, 3.41, 26.26], [1.07, 3.41, 26.32], [2.51, 1.13, 25.56], [11.68, 1.13, 25.56], [11.68, 3.42, 23.84], [2.52, 3.39, 23.91], [1.1, 1.14, 23.03], [10.12, 1.15, 23.05], [1.17, 3.4, 21.54], [4.08, 3.41, 21.43], [11.57, 1.23, 20.57], [2.56, 1.32, 20.2]], "relaxed_positions_A": [[2.0, 2.04, 6.87], [2.0, 4.79, 6.86], [4.01, 10.27, 8.26], [12.04, 3.42, 8.55], [2.0, 7.71, 8.95], [2.0, 12.81, 8.95], [4.01, 5.96, 10.13], [4.01, 0.89, 10.13], [2.01, 10.26, 10.49], [2.0, 3.43, 10.78], [4.02, 11.64, 12.18], [4.02, 8.88, 12.18], [0.0, 2.04, 14.24], [0.0, 4.8, 14.24], [2.23, 10.1, 15.51], [2.05, 3.43, 15.96], [11.61, 7.85, 15.53], [12.02, 12.88, 16.0], [1.97, 6.05, 17.16], [2.06, 0.85, 17.43], [4.22, 10.23, 17.78], [0.53, 3.38, 18.86], [1.69, 11.57, 18.99], [3.33, 8.0, 19.39], [6.02, 2.04, 6.87], [6.02, 4.79, 6.86], [8.03, 10.27, 8.26], [4.01, 3.42, 8.55], [6.02, 7.71, 8.95], [6.02, 12.81, 8.95], [8.03, 5.96, 10.13], [8.03, 0.89, 10.13], [6.03, 10.26, 10.49], [6.02, 3.43, 10.78], [8.03, 11.64, 12.18], [8.03, 8.88, 12.18], [4.02, 2.04, 14.24], [4.02, 4.8, 14.24], [5.96, 10.15, 15.34], [5.97, 3.44, 15.92], [4.25, 7.84, 16.0], [4.0, 12.71, 16.15], [6.12, 6.01, 17.28], [5.95, 0.87, 17.31], [8.14, 10.35, 17.14], [4.06, 3.39, 18.43], [6.38, 11.87, 19.09], [7.04, 8.51, 19.08], [10.03, 2.04, 6.87], [10.03, 4.79, 6.86], [12.05, 10.27, 8.26], [8.03, 3.42, 8.55], [10.03, 7.71, 8.95], [10.03, 12.81, 8.95], [12.04, 5.96, 10.13], [12.04, 0.89, 10.13], [10.04, 10.26, 10.49], [10.03, 3.43, 10.78], [0.0, 11.64, 12.18], [0.0, 8.88, 12.18], [8.03, 2.04, 14.24], [8.03, 4.8, 14.24], [10.06, 10.91, 15.03], [10.04, 3.37, 15.91], [8.87, 7.76, 16.05], [8.05, 12.94, 15.95], [9.92, 5.36, 18.1], [9.98, 1.35, 18.2], [11.9, 10.19, 17.14], [7.4, 3.4, 18.92], [10.08, 11.62, 18.82], [11.68, 8.1, 19.24], [5.53, 8.03, 33.5], [8.63, 8.03, 33.5], [7.08, 5.75, 32.9], [4.07, 5.75, 32.85], [7.08, 8.03, 31.2], [10.09, 8.03, 31.19], [5.52, 5.75, 30.48], [8.64, 5.75, 30.48], [8.64, 8.03, 28.74], [5.5, 8.02, 28.74], [4.06, 5.75, 27.98], [7.08, 5.75, 28.04], [10.09, 8.03, 26.3], [7.08, 8.03, 26.36], [8.52, 5.75, 25.6], [5.63, 5.75, 25.6], [5.71, 8.01, 23.97], [8.54, 7.99, 23.93], [7.02, 5.71, 23.07], [4.01, 5.62, 23.09], [7.17, 7.98, 21.63], [10.05, 8.03, 21.47], [5.62, 5.64, 20.12], [8.58, 5.56, 20.57], [11.55, 8.03, 33.5], [2.6, 8.03, 33.5], [1.05, 5.75, 32.9], [10.09, 5.75, 32.85], [1.05, 8.03, 31.2], [4.06, 8.03, 31.19], [11.54, 5.75, 30.48], [2.62, 5.75, 30.48], [2.62, 8.03, 28.74], [11.53, 8.02, 28.74], [10.09, 5.75, 27.98], [1.05, 5.75, 28.04], [4.06, 8.03, 26.3], [1.05, 8.03, 26.36], [2.49, 5.75, 25.6], [11.66, 5.75, 25.6], [11.68, 8.0, 23.82], [2.48, 8.01, 23.91], [1.08, 5.73, 23.07], [10.08, 5.76, 23.04], [1.26, 7.88, 21.43], [4.19, 7.89, 21.83], [11.43, 5.61, 20.47], [2.51, 5.27, 19.79], [5.53, 12.59, 33.5], [8.63, 12.59, 33.5], [7.08, 10.31, 32.9], [4.07, 10.31, 32.85], [7.08, 12.59, 31.2], [10.09, 12.59, 31.19], [5.52, 10.31, 30.48], [8.64, 10.31, 30.48], [8.64, 12.6, 28.74], [5.5, 12.59, 28.74], [4.06, 10.31, 27.98], [7.08, 10.31, 28.04], [10.09, 12.59, 26.3], [7.08, 12.59, 26.36], [8.52, 10.31, 25.6], [5.63, 10.31, 25.6], [5.64, 12.64, 23.89], [8.51, 12.61, 23.87], [7.08, 10.32, 23.11], [4.12, 10.31, 23.24], [7.06, 12.65, 21.54], [10.08, 12.64, 21.48], [5.42, 10.02, 20.83], [8.51, 10.36, 20.67], [11.55, 12.59, 33.5], [2.6, 12.59, 33.5], [1.05, 10.31, 32.9], [10.09, 10.31, 32.85], [1.05, 12.59, 31.2], [4.06, 12.59, 31.19], [11.54, 10.31, 30.48], [2.62, 10.31, 30.48], [2.62, 12.6, 28.74], [11.53, 12.59, 28.74], [10.09, 10.31, 27.98], [1.05, 10.31, 28.04], [4.06, 12.59, 26.3], [1.05, 12.59, 26.36], [2.49, 10.31, 25.6], [11.66, 10.31, 25.6], [11.68, 12.6, 23.82], [2.49, 12.61, 23.86], [1.03, 10.29, 23.09], [10.04, 10.3, 23.07], [1.16, 12.66, 21.48], [4.09, 12.56, 21.42], [11.68, 10.39, 20.71], [2.72, 10.16, 20.98], [5.53, 3.47, 33.5], [8.63, 3.47, 33.5], [7.08, 1.19, 32.9], [4.07, 1.18, 32.85], [7.08, 3.47, 31.2], [10.09, 3.47, 31.19], [5.52, 1.19, 30.48], [8.64, 1.19, 30.48], [8.64, 3.47, 28.74], [5.5, 3.46, 28.74], [4.06, 1.19, 27.98], [7.08, 1.19, 28.04], [10.09, 3.47, 26.3], [7.08, 3.47, 26.36], [8.52, 1.18, 25.6], [5.63, 1.19, 25.6], [5.61, 3.44, 23.94], [8.49, 3.47, 23.84], [7.05, 1.22, 23.04], [4.06, 1.17, 22.86], [6.9, 3.49, 21.56], [10.07, 3.45, 21.54], [5.64, 1.34, 20.26], [8.58, 1.33, 20.62], [11.55, 3.47, 33.5], [2.6, 3.47, 33.5], [1.05, 1.19, 32.9], [10.09, 1.18, 32.85], [1.05, 3.47, 31.2], [4.06, 3.47, 31.19], [11.54, 1.19, 30.48], [2.62, 1.19, 30.48], [2.62, 3.47, 28.74], [11.53, 3.46, 28.74], [10.09, 1.19, 27.98], [1.05, 1.19, 28.04], [4.06, 3.47, 26.3], [1.05, 3.47, 26.36], [2.49, 1.18, 25.6], [11.66, 1.19, 25.6], [11.66, 3.47, 23.85], [2.48, 3.42, 23.92], [1.06, 1.21, 23.01], [10.08, 1.17, 23.1], [1.14, 3.53, 21.53], [4.07, 3.5, 21.44], [11.56, 1.31, 20.58], [2.48, 1.5, 20.27]], "largest_force_eV_per_A": 0.023}, "notes_on_the_results": {"warnings": ["ZrTe₅ has few states at its Fermi level, which its faces, strain or doping can therefore move, and it's calculated without spin–orbit coupling. On this k-mesh its slab shows a gap of 0.26 eV, within which that level is unsure, and the standard errors allow half of it.", "The joined cell has rearranged, moving an atom of Te in ZrTe₅ by 1.9 Å, and another search could end elsewhere."]}, "run_times": ["structure search with the learned potential PET-MAD and D3 (216 atoms): 375 s on 16 vCPUs (Intel Xeon).", "r²SCAN+rVV10 relaxation of a slab in our DFT code, 5 runs (72 to 216 atoms): 90 to 2,426 s each on 16 vCPUs (AMD EPYC, Intel Xeon).", "r²SCAN+rVV10 single point of a slab in our DFT code, 4 runs (144 to 216 atoms): 198 to 881 s each on 60 vCPUs (AMD EPYC, Intel Xeon).", "r²SCAN+rVV10 single point of a slab in our DFT code (72 atoms): 102 s on 16 vCPUs (Intel Xeon)."]}